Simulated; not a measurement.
{"formula": "AgSbOSe", "space_group": "P2_1", "property": "relaxed structure and formation energy", "method": {"name": "r²SCAN", "program": "dft", "known_error": "On compounds other than oxides and halides in our tests, it missed measured formation enthalpies by 0.06 eV per atom and volumes by 1.6% on average. Its competing phases and elements may have used any of our builds. Put on one zero, their energies agreed within 0.13 meV per atom in nine of ten, but about one magnetic run in fifty ended in another state."}, "notes": ["DFT took every step of the relaxation. No distortion of lower symmetry was looked for, except any that an order of spins or orbitals brings, so the crystal may be unstable against one.", "The values with spin–orbit coupling rest on a further run, with no atom moved. All the others leave it out.", "The hull is built from a list of measured and predicted phases of these elements, in the same method. Most of those were relaxed by a learned potential and then loosely by DFT, which in a few left the potential's cell as it was.", "In our tests the cohesive energies of 22 transition metals missed by 0.4 eV per atom on average, and a compound carries its elements' errors in proportion.", "A label such as Ag1 counts that element's sites, in the structure's order.", "The formation energy is relative to fcc Ag, rhombohedral Sb, O₂ molecules and trigonal Se.", "Our list of phases has no other structure of this formula, so none was compared.", "r²SCAN puts Cu's and Ag's filled d levels too high, so such a compound's gap is typically 0.6 to 1.1 eV too narrow, and can close."], "caution": "Some of these results are doubtful; see the notes after them.", "values": {"formation_energy_eV_per_atom": -0.611, "energy_above_hull_meV_per_atom": 89, "cohesive_energy_eV_per_atom": 3.31, "band_gap_eV": 1.07, "gap_is_direct": false, "least_direct_gap_eV": 1.51, "density_g_per_cm3": 5.95, "volume_Å3_per_atom": 22.65, "magnetic_order": "none", "formation_energy_with_spin_orbit_eV_per_atom": -0.601, "band_gap_with_spin_orbit_eV": 1.06, "least_direct_gap_with_spin_orbit_eV": 1.48, "dimensions_of_bonding": 3, "is_polar": true, "nearest_neighbours_Å": {"Sb–O": 2.02, "Ag–Se": 2.57, "Sb–Se": 2.61}, "neighbours": {"Ag1": "4 Se at 2.76 to 2.97 Å, 2 Ag at 2.90 and 2.93 Å and 1 Sb at 3.42 Å [AgSe₄, with angles of 92 to 146°]", "Ag2": "4 Se (2 at 2.57, 1 at 2.93 and 1 at 3.49 Å, the nearest two 142° apart), 4 Ag (1 at 2.90, 1 at 2.93 and 2 at 3.14 Å) and 1 Sb at 3.49 Å", "Sb1": "4 O at 2.02 to 2.19 Å, 2 Sb at 3.34 Å and 1 Ag at 3.42 Å [SbO₄, all to one side, with angles of 73 to 124°]", "Sb2": "2 O at 2.05 and 2.36 Å (70° apart) and 3 Se (1 at 2.61, 1 at 2.73 and 1 at 3.38 Å)", "O1": "3 Sb (1 at 2.02, 1 at 2.05 and 1 at 2.36 Å, the nearest two 110° apart)", "O2": "3 Sb (1 at 2.05, 1 at 2.11 and 1 at 2.19 Å)", "Se1": "1 Sb at 2.61 Å and 5 Ag (4 at 2.76 to 2.97 and 1 at 3.49 Å)", "Se2": "3 Ag (2 at 2.57 and 1 at 2.80 Å) and 2 Sb at 2.73 and 3.38 Å"}, "lowest_mixture_of_other_formulas": [{"formula": "Sb2O3", "space_group": "Fd-3m", "share_of_atoms": 0.417, "formation_energy_eV_per_atom": -1.406, "structure_is_from": "the Materials Project"}, {"formula": "AgSbSe2", "space_group": "C2/c", "share_of_atoms": 0.333, "formation_energy_eV_per_atom": -0.242, "structure_is_by_analogy": true}, {"formula": "Ag2Se", "space_group": "P2_12_12_1", "share_of_atoms": 0.25, "formation_energy_eV_per_atom": -0.132, "structure_is_from": "the Materials Project"}], "energy_above_that_mixture_meV_per_atom": 89, "lower_form_from_a_second_start": {"space_group": "P2_1", "cell": {"a": 6.07, "b": 5.519, "c": 11.094, "beta": 100.65}, "sites": [["Ag", "2a", 0.2151, 0.2804, 0.206], ["Ag", "2a", 0.1567, -0.0474, -0.0062], ["Sb", "2a", -0.0672, 0.7073, 0.5678], ["Sb", "2a", 0.3336, 0.2726, 0.7473], ["O", "2a", 0.1658, 0.9625, 0.5647], ["O", "2a", 0.1951, 0.4466, 0.5873], ["Se", "2a", -0.0566, 0.2259, 0.8126], ["Se", "2a", 0.5677, 0.1568, 0.1212]]}}, "structure": {"cell": {"a": 6.194, "b": 5.343, "c": 11.009, "beta": 95.83}, "sites": [["Ag", "2a", 0.0505, 0.2804, 0.1073], ["Ag", "2a", 0.3668, 0, -0.0137], ["Sb", "2a", -0.0593, 0.7778, 0.5818], ["Sb", "2a", 0.353, 0.3042, 0.7046], ["O", "2a", 0.1677, 1.0404, 0.5572], ["O", "2a", 0.1932, 0.5172, 0.5683], ["Se", "2a", 0.0259, 0.2732, 0.8365], ["Se", "2a", 0.4938, 0.2355, 0.1841]], "relaxed_in": "r²SCAN", "before_relaxation": {"source": "a calculated one from the Open Quantum Materials Database", "space_group": "P2_1", "cell": {"a": 5.997, "b": 5.587, "c": 11.163, "beta": 99.54}, "sites": [["Ag", "2a", 0.078, 0, 0.1776], ["Ag", "2a", 0.3912, 0.1935, 0.0196], ["Sb", "2a", 0.0127, 0.7198, 0.5914], ["Sb", "2a", 0.4387, 0.2328, 0.6487], ["O", "2a", 0.2099, 0.9876, 0.5235], ["O", "2a", 0.2209, 0.4484, 0.5262], ["Se", "2a", 0.1665, 0.1424, 0.8119], ["Se", "2a", 0.4599, 0.1987, 0.2469]]}}, "notes_on_the_results": {"notes": ["The crystal's relaxation moved far from the starting structure.", "Through its 4 Se, Ag1 shares a face with 1 Ag, edges with 3 Ag, and corners with 5 Ag (Ag–Se–Ag 93 to 146°) and 5 Sb. Through its 4 Se, Ag2 shares a face with 1 Ag, edges with 1 Ag and 1 Sb, and corners with 7 Ag (Ag–Se–Ag 75 to 119°) and 4 Sb. Through its 4 O, Sb1 shares edges with 3 Sb, and corners with 2 Sb (Sb–O–Sb 128°). Through its 2 O and 3 Se, Sb2 shares edges with 1 Ag and 1 Sb, and corners with 9 Ag and 4 Sb (Sb–O/Se–Sb 122 to 128°).", "Started from a learned potential's guess instead, DFT relaxes the crystal into another form, with space group P2_1 and 22.83 Å³ per atom, which is 11 meV per atom lower, and which the energy above the hull doesn't count.", "Neighbours in that form: Ag1 has 3 Se (1 at 2.58, 1 at 2.63 and 1 at 3.20 Å), 1 Sb at 2.85 Å and 2 Ag at 2.94 and 3.01 Å. Ag2 has 4 Se (2 at 2.65, 1 at 2.81 and 1 at 2.86 Å) and 4 Ag (1 at 2.94, 1 at 3.01 and 2 at 3.37 Å). Sb1 has 4 O (2 at 2.00, 1 at 2.13 and 1 at 2.19 Å) and 1 Ag at 2.85 Å [SbO₄, all to one side, with angles of 73 to 130°]. Sb2 has 2 O at 2.06 and 2.70 Å and 2 Se at 2.58 and 2.61 Å [SbOSe₂ trigonal pyramid]. O1 has 3 Sb (2 at 2.00 and 1 at 2.70 Å, the nearest two 112° apart). O2 has 3 Sb (1 at 2.06, 1 at 2.13 and 1 at 2.19 Å). Se1 has 1 Sb at 2.61 Å and 4 Ag (1 at 2.63, 2 at 2.65 and 1 at 3.20 Å). Se2 has 1 Sb at 2.58 Å and 3 Ag (1 at 2.58, 1 at 2.81 and 1 at 2.86 Å). The shortest Sb–Sb distance is 3.32 Å.", "The other values and the later notes are of the crystal, and not of that form.", "No moments survive from a start with parallel spins.", "The band gap is indirect, from a point near k = (0.5, 0.43, −0.5) to the zone-boundary point k = (0, 0, 0.5). The least direct gap lies at the zone-boundary point k = (0, 0, 0.5). Here k is in the reciprocal axes of the conventional cell."]}, "run_times": {"relaxation_and_ground_state": ["The learned potential PET-MAD, first guess at the structure, which DFT may not use (16 atoms): 22 s on 4 vCPUs (AMD EPYC).", "r²SCAN single point, 3 runs (16 atoms): from 6 s (18 k-points) to 16 s (24 k-points, spin-polarised) on 4 vCPUs (AMD EPYC), summing to 36 s.", "r²SCAN single point, 2 runs (16 atoms): 9 s (120 k-points) and 9 s (108 k-points) on 16 vCPUs (AMD EPYC).", "r²SCAN relaxation, 2 runs (16 atoms): 10 s (24 k-points, 9 steps) and 25 s (32 k-points, 6 steps) on 16 vCPUs.", "r²SCAN relaxation (16 atoms, 18 k-points, 17 steps): 35 s on 4 vCPUs (AMD EPYC).", "r²SCAN single point with band energies, 2 runs (16 atoms, 24 k-points): 14 s (bands at 86 k-points) and 14 s (bands at 45 k-points) on 16 vCPUs.", "r²SCAN single point with band energies (16 atoms, 24 k-points, bands at 9 k-points): 10 s on 4 vCPUs (AMD EPYC).", "r²SCAN+SOC single point with band energies (16 atoms, 18 k-points, bands at 14 k-points): 24 s on 16 vCPUs (Intel Xeon).", "Together these used 35 vCPU-minutes."]}}